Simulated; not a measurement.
{"formula": "TiV2Fe3", "space_group": "P4/mmm", "property": "magnetic ground state among collinear orders", "method": {"name": "r²SCAN", "program": "dft", "known_error": "On metals of V to Ni other than oxides and halides in our tests, it told rightly whether a magnet has a net moment or is an antiferromagnet in 82 of 96, made strong magnets' net moments 14% too large on average, and gave moments to 13 of 22 that have no magnetic order. Its competing phases and elements may have used any of our builds. Put on one zero, their energies agreed within 0.13 meV per atom in nine of ten, but about one magnetic run in fifty ended in another state."}, "notes": ["The moments are spins alone, and a site's is that within a sphere whose radius is about 0.4 of its atom's shortest bond.", "A label such as Fe1 counts that element's sites, in the structure's order.", "The polarisation is averaged over about 0.1 eV.", "Moments that are too large can reverse the polarisation's sign, as they do in iron.", "r²SCAN puts the magnetic metals Cr, Fe and Co too low in energy beside many of their compounds, so one that has been made can seem unstable, most of all where that element is among its competing phases.", "In our tests r²SCAN made most magnetic metals' net moments too large, a few by over half. A weak moment can be several times too large, and even a large one may not be real."], "caution": "Some of these results are doubtful; see the notes after them.", "structure": {"cell": {"a": 2.956, "c": 8.93}, "sites": [["Ti", "1a", 0, 0, 0], ["V", "2g", 0, 0, 0.3347], ["Fe", "1d", 0.5, 0.5, 0.5], ["Fe", "2h", 0.5, 0.5, 0.1765]], "relaxed_in": "r²SCAN", "starting_structure": "a calculated one from the Alexandria database"}, "values": {"magnetic_order": "ferrimagnetic", "kind_of_order_is_decided_in_this_method": true, "net_moment_μB_per_formula_unit": 2.07, "magnetisation_T": 0.31, "site_moments_μB": {"Ti": -0.82, "V": -1.41, "Fe1": 2.48, "Fe2": 2.22}, "spin_polarisation_at_fermi_level_percent": 15, "list_of_orders": [{"order": "the ground state's order (spins opposed in all of the Fe2–V pairs at 2.52 Å, all of the Fe1–V pairs at 2.56 Å, all of the Fe2–Ti pairs at 2.62 Å and none of the Fe1–Fe2 pairs at 2.89 Å)", "energy_meV_per_magnetic_atom": 0}, {"order": "spins opposed in all of the Fe2–V pairs at 2.52 Å, all of the Fe1–V pairs at 2.56 Å and none of the Fe1–Fe2 pairs at 2.89 Å (no moment on Ti)", "energy_meV_per_magnetic_atom": 45}, {"order": "spins opposed in all of the Fe2–V pairs at 2.52 Å, all of the Fe1–V pairs at 2.56 Å and half of the Fe1–Fe2 pairs at 2.89 Å (0.1 μB on Ti and 1.3 μB on only half of the V)", "energy_meV_per_magnetic_atom": 83}]}, "ground_state": {"method": "r²SCAN", "program": "dft", "energy_above_hull_meV_per_atom": 38}, "notes_on_the_results": {"notes": ["By their coarse meshes of k-points, the list's energies can be several meV off.", "Spins are opposed in all of the Fe2–V pairs at 2.52 Å and in all of the Fe1–V pairs at 2.56 Å.", "This is the lowest state found from 36 collinear starts. The list's distances and energies, per V or Fe atom, are from rougher runs with fewer k-points, on the structure relaxed from parallel spins. Some spins of a parallel start turned over by themselves, so there is no relaxed parallel state to compare with. The list leaves out further states, from +97 up."]}}